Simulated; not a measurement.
{"formula": "CeAuZn", "space_group": "Pnma", "property": "relaxed structure and formation energy", "method": {"name": "r²SCAN", "program": "our DFT code", "known_error": "On alloys and other crystals with few anions or none in our tests, it missed measured formation enthalpies by 0.05 eV per atom and volumes by 1.5% on average."}, "notes": ["The values with spin–orbit coupling rest on a further run, with no atom moved and the spins started along c. All the others leave it out. In our tests on six compounds, our DFT code and VASP differed by 0.01 eV per atom on average in the coupling's effect on the formation energy.", "The hull is built from a list of measured and predicted phases of these elements, in the same method. Most of those were relaxed by a learned potential and then loosely by DFT, which in a few left the potential's cell as it was.", "In our tests the cohesive energies of 22 transition metals missed by 0.4 eV per atom on average, and a compound carries its elements' errors in proportion.", "The states at the Fermi level are averaged over about 0.1 eV.", "The formation energy is relative to fcc Ce, fcc Au and hcp Zn.", "r²SCAN leaves the 4f electron of trivalent Ce at the Fermi level, which can make an insulator a metal. A partly filled 4f shell has several states in r²SCAN, and a calculation can end in one that is up to 0.1 eV per atom above the lowest.", "r²SCAN can give a metal moments that are too large, or that the real one lacks, and can choose the wrong order.", "The moment on Ce is the spin alone, without the orbital moment, which opposes the spin and is usually larger."], "caution": "Some of these results are doubtful; see the notes after them.", "values": {"formation_energy_eV_per_atom": -0.68, "energy_above_hull_meV_per_atom": 0, "cohesive_energy_eV_per_atom": 3.64, "band_gap_eV": 0.0, "states_at_fermi_level_per_eV_per_atom": 0.58, "unenhanced_sommerfeld_coefficient_mJ_per_K2_per_mol_of_atoms": 1.36, "density_g_per_cm3": 10.15, "volume_Å3_per_atom": 21.94, "magnetic_order": "antiferromagnetic", "kind_of_order_is_decided_in_this_method": false, "net_moment_μB_per_formula_unit": 0.0, "formation_energy_with_spin_orbit_eV_per_atom": -0.705, "band_gap_with_spin_orbit_eV": 0.0, "states_at_fermi_level_with_spin_orbit_per_eV_per_atom": 0.59, "dimensions_of_bonding": 3, "is_polar": false, "nearest_neighbours_Å": {"Au–Zn": 2.68, "Ce–Au": 3.12}, "neighbours": {"Ce": "6 Au at 3.12 to 3.36 Å, 6 Zn at 3.17 to 3.32 Å and 2 Ce at 3.60 Å", "Au": "4 Zn (2 at 2.68, 1 at 2.71 and 1 at 2.99 Å) and 6 Ce at 3.12 to 3.36 Å", "Zn": "4 Au (2 at 2.68, 1 at 2.71 and 1 at 2.99 Å) and 6 Ce at 3.17 to 3.32 Å"}, "shortest_distances_of_other_pairs_Å": {"Zn–Zn": 3.87}, "lowest_mixture_of_other_formulas": [{"formula": "Ce4Au5Zn3", "space_group": "Pm", "share_of_atoms": 0.667, "formation_energy_eV_per_atom": -0.721, "structure_is_by_analogy": true}, {"formula": "Ce2AuZn3", "space_group": "Cm", "share_of_atoms": 0.333, "formation_energy_eV_per_atom": -0.507, "structure_is_by_analogy": true}], "energy_above_that_mixture_meV_per_atom": -31}, "structure": {"cell": {"a": 7.126, "b": 4.628, "c": 7.985}, "sites": [["Ce", "4c", 0.0074, 0.25, 0.2191], ["Au", "4c", 0.2785, 0.25, 0.9126], ["Zn", "4c", 0.1975, 0.25, 0.5812]], "relaxed_in": "r²SCAN", "before_relaxation": {"source": "a calculated one from the Materials Project", "space_group": "Pnma", "cell": {"a": 7.154, "b": 4.627, "c": 7.989}, "sites": [["Ce", "4c", 0.0059, 0.25, 0.2236], ["Au", "4c", 0.2752, 0.25, 0.9136], ["Zn", "4c", 0.2055, 0.25, 0.582]]}}, "notes_on_the_results": {"notes": ["DFT reaches this structure both by itself and after a learned potential has taken the relaxation's first steps. No distortion of lower symmetry was looked for, except any that an order of spins or orbitals brings, so the crystal may be unstable against one.", "Learned potentials relaxed some other structures of this formula and put them higher, and DFT didn't calculate them, so one may still be lower. The nearest is in space group P-62m, and is estimated to lie about 40 meV per atom higher.", "The relaxed crystal is itself among the listed phases, one from the Materials Project, and the Materials Project or the COD lists a sample in its space group.", "The magnetic order is undecided, since the lowest states are too close to rank with confidence."]}, "run_times": {"relaxation_and_ground_state": ["Our DFT code, r²SCAN single point, 3 runs (12 atoms): from 71 s (168 k-points, light settings) to 2.7 min (54 k-points, spin-polarised) on 4 vCPUs (AMD EPYC), summing to 5.8 min.", "Our DFT code, r²SCAN single point, 18 runs (spin-polarised): from 93 s (12 atoms, 168 k-points, light settings) to 10 min (12 atoms, 360 k-points) on 16 vCPUs (AMD EPYC), summing to 61 min.", "Our DFT code, r²SCAN relaxation, 5 runs (spin-polarised): from 80 s (12 atoms, 60 k-points, 2 steps) to 12 min (24 atoms, 180 k-points, 4 steps) on 16 vCPUs (AMD EPYC), summing to 38 min.", "Our DFT code, r²SCAN single point with band energies (12 atoms, 360 k-points, bands at 174 k-points, spin-polarised): 5.2 min on 16 vCPUs (AMD EPYC).", "Our DFT code, r²SCAN single point with density of states (12 atoms, 64 k-points, 512-point k-mesh for the density of states, spin-polarised): 1.9 min on 16 vCPUs (AMD EPYC).", "Our DFT code, r²SCAN+SOC single point with density of states (12 atoms, 64 k-points, 512-point k-mesh for the density of states): 15 min on 16 vCPUs (AMD EPYC).", "Together these used 33 vCPU-hours."]}}